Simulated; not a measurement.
{"title": "SiH₂(g) → SiH₂*, at neighbouring atoms of two dimers in one row (bare Ge and bare Ge) on Ge(001)-2×1", "sort": "addition to dangling bonds", "process": "epitaxy on Ge from the vapour, or its doping, pretreatment or contamination", "equation": "SiH₂(g) → SiH₂*", "surface": "Ge(001)-2×1: rows of dimers, eight to a cell. It is clean. The site is neighbouring atoms of two dimers in one row (Ge and Ge), which are bare. In the equation, * marks a group on the surface.", "molecules": ["silylene"], "series": [{"series": "addition to dangling bonds, as the crystal changes (reaction: SiH₂(g) → SiH₂*; face: (001)-2×1; cover of the other sites: none; site: neighbouring atoms of two dimers in one row)", "what_changes": "the crystal", "here": "Ge, at neighbouring atoms of two dimers in one row (bare Ge and bare Ge)"}, {"series": "addition to dangling bonds, as the site changes (reaction: SiH₂(g) → SiH₂*; crystal: Ge; face: (001)-2×1; cover of the other sites: none)", "what_changes": "the site", "here": "at neighbouring atoms of two dimers in one row (bare Ge and bare Ge)"}, {"series": "addition to dangling bonds, as the reaction changes (crystal: Ge; face: (001)-2×1; cover of the other sites: none; at neighbouring atoms of two dimers in one row (bare Ge and bare Ge))", "what_changes": "the reaction", "here": "SiH₂(g) → SiH₂*"}], "method": {"slab": "The slab has 7 atomic layers, and was built at the bulk's r²SCAN+rVV10 lattice constants. Its lowest two layers are held, as is the underside's ending of H. The top's reconstruction and cover were chosen, and weren't tested against others. For this record DFT relaxed all but the 64 held atoms of the slab's 144 (Ge₁₁₂H₃₂), in a periodic cell of 16.00 by 16.00 Å at 90° (2.56 nm²) that is 27.5 Å high.", "dft": "Plane-wave PAW DFT in our DFT code, with a cutoff of 510 eV (around which the plane waves fade out), the single k-point (0.25, 0.25), Gaussian smearing of 0.02 eV and a dipole correction. Each gas is one molecule in a box, at the same cutoff. Structures were converged on r²SCAN+rVV10's own forces, to 0.03 eV/Å unless a doubt says otherwise, by our optimiser, in which a learned potential only chooses the next point. Each energy is then a single point with a search for lower electronic states, magnetic ones included. The values in HSE06-D3(BJ), rev-vdW-DF2 and RPBE are such single points on r²SCAN+rVV10's structures, and not those methods' own minima or saddles. RPBE has no dispersion term, so can put a state that dispersion binds, as it does a large adsorbed molecule, far too high.", "search": "Paths were searched with the potential PET-MAD (PET-MAD-S 1.6, learned from r²SCAN without spin), with D3(BJ) added. From 1 choice of reacting atoms it relaxed 95 poses with the bonds half made, tried to climb from 3 of them to saddles, and drove the bonds from 10 other starts, and found 10 paths, repeats included. One of the lowest paths was then tried in DFT. A lower path, or another reaction altogether, may exist. Any barrier between the gas and the path's start wasn't searched for in DFT.", "zero_point_terms": "They are harmonic, from the vibrations of 10 atoms at and around the reacting bonds, with all the others held. Each is for r²SCAN+rVV10's own states, and needn't suit a method whose value is between others."}, "known_errors": ["This sort of step missed our check against measurements. Against the measured activation energy of acetylene's sticking on Si(001), with zero-point terms added and the lowest of our mechanisms, r²SCAN+rVV10 was 0.50 eV too low (311% of its size). On the same structures the error was 0.48 eV (302%) in HSE06-D3(BJ), 0.41 eV (255%) in rev-vdW-DF2, 0.01 eV (6%) in RPBE. An apparent activation energy of sticking is only a rough measure of the saddle's energy from the gas.", "In 94 random steps of this kind, a second search with two to four times the tries found a path more than 0.1 eV lower, or one with no barrier, in 6, where barriers averaged 1.0 eV. Six slower ones hadn't ended, and neither search can find a mechanism that wasn't among its routes.", "On our structures, mostly of non-metals, VASP's single points repeated 133 of r²SCAN+rVV10's barriers to 0.008 eV on average (1% of their mean size), and 159 reaction energies to 0.012 eV (1%). A finer k-mesh moved such values by under 0.01 eV on average (under 1%), and by 0.17 eV at most.", "Energies are electronic ones, extrapolated to no smearing, with no zero-point, thermal or entropy terms and no spin–orbit coupling. They hold for this slab and coverage, and the slab's size wasn't varied for this case."], "doubts": ["Some of these results are doubtful; see the notes after them."], "reacting_bonds": {"site_and_mechanism": "the Si atom bridges the two sites", "bonds_to_form": ["Si145–Ge11", "Si145–Ge15"]}, "outcome": "No barrier was found along this path. DFT followed it downhill to the reacted state. It starts 0.39 eV below the reactants apart, with the gas's nearest atom 3.7 Å from one of the surface's.", "values": [{"quantity": "barrier from the path's start to its end", "definition": "No saddle was found, in r²SCAN+rVV10. The other methods didn't test that.", "eV": {"r²SCAN+rVV10": 0.0}}, {"quantity": "reaction energy", "definition": "The energy of the path's end less that of the reactants apart. It's negative where the step releases energy. The product is the minimum in which this path ends, and may not be the lowest.", "eV": {"r²SCAN+rVV10": -3.06, "HSE06-D3(BJ)": -3.01, "rev-vdW-DF2": -2.68, "RPBE": -2.33}, "agreement": "The slab's 3 methods with dispersion agree on the sign, and span 0.38 eV, or 12% of r²SCAN+rVV10's value. RPBE, without dispersion, has the same sign as r²SCAN+rVV10.", "zero_point_term_to_add_eV": {"r²SCAN+rVV10": 0.15}}], "states": {"about": "All of these are r²SCAN+rVV10's, unless a key names another method. An atom's number is its place in the cell, and a bonded neighbour is any atom within about 1.3 times the sum of the covalent radii, which at a saddle can be a mere contact. Energies count from the surface before the step, with any arriving gas far away. Stiff vibrations are the harmonic ones above 1300 cm⁻¹, of the atoms around the reacting bonds alone. Bader's charges are left out where their basins were doubtful, and on a slab with covalent bonds between like atoms, where their signs can mislead. Löwdin's are on another scale, and are too positive by the electrons that their orbitals miss, as their mean shows. A slab's gap and edges are those of the whole thin slab at its k-points, surface states and underside included, so they aren't the material's own. Those points omit Γ, so they can overstate even the slab's gap, and serve only to compare states. Where a molecule has no bound empty level, its LUMO is a state of its box. The dipole is the whole cell's, and is positive where its positive end is on top.", "in_order": [{"state": "the surface before the step", "is": "a minimum", "bonded_neighbours_Å": {"Ge11": "Ge27 2.44, Ge23 2.44, Ge12 2.53", "Ge15": "Ge27 2.53, Ge16 2.53, Ge31 2.53"}, "loewdin_charges_e": {"Ge11": 0.2, "Ge15": -0.09, "mean of all atoms": 0.03}, "gap_eV": {"r²SCAN+rVV10": 0.72, "HSE06-D3(BJ)": 1.07}, "band_edges_from_the_vacuum_eV": {"r²SCAN+rVV10": {"highest_filled": -5.14, "lowest_empty": -4.41}, "HSE06-D3(BJ)": {"highest_filled": -5.23, "lowest_empty": -4.15}}, "dipole_e_Å": -0.1}, {"state": "the arriving gas", "is": "a molecule of SiH₂", "stiff_vibrations_per_cm": [2040, 2044], "bonded_neighbours_Å": {"Si145": "H147 1.52, H146 1.52"}, "loewdin_charges_e": {"Si145": 0.29, "mean of all atoms": 0.05}, "homo_lumo_gap_eV": {"r²SCAN+rVV10": 2.58, "HSE06-D3(BJ)": 3.01}}, {"state": "the path's start", "is": "no minimum, but the point from which DFT's free relaxation began, as the potential's search placed it", "energy_eV": -0.39, "lengths_Å": {"Si145–Ge11": 4.35, "Si145–Ge15": 3.74}}, {"state": "the path's end", "is": "a minimum", "energy_eV": -3.06, "lengths_Å": {"Si145–Ge11": 2.46, "Si145–Ge15": 2.47}, "stiff_vibrations_per_cm": [2148, 2173], "bonded_neighbours_Å": {"Ge11": "Si145 2.46, Ge27 2.46, Ge23 2.55, Ge12 2.58", "Ge15": "Ge27 2.46, Ge16 2.49, Ge31 2.52, Si145 2.47", "Si145": "H146 1.49, H147 1.49, Ge11 2.46, Ge15 2.47"}, "loewdin_charges_e": {"Ge11": -0.04, "Ge15": -0.04, "Si145": 0.38, "mean of all atoms": 0.03}, "gap_eV": {"r²SCAN+rVV10": 0.71, "HSE06-D3(BJ)": 1.06}, "dipole_e_Å": -0.06}]}, "structures": {"about": "Positions in Å of the reacting groups and the atoms that hold them, with the vacuum along +z. The slab is periodic in its plane, so two bonded atoms may be printed a cell apart. The minima and saddles are r²SCAN+rVV10's.", "the path's start": "Ge11 8.98 7.96 15.00; Ge12 11.40 7.99 15.78; Ge15 8.66 11.89 15.82; Ge16 11.05 11.97 14.96; Ge23 8.09 5.85 14.16; Ge27 8.09 10.07 14.16; Ge31 8.08 13.82 14.22; Si145 8.68 9.81 18.93; H146 10.13 10.05 19.30; H147 8.15 10.67 20.07", "the path's end": "Ge11 8.84 8.23 15.35; Ge12 11.38 8.08 15.78; Ge15 8.69 11.76 15.32; Ge16 11.14 11.96 14.88; Ge23 8.09 6.04 14.29; Ge27 8.17 9.96 13.74; Ge31 8.01 13.92 14.21; Si145 7.98 9.97 16.86; H146 8.38 10.07 18.30; H147 6.50 10.06 16.79"}, "notes_on_the_results": {"doubts": ["The single point of the arriving gas has a force of 0.24 eV/Å, where the run that made its structure had 0.01."]}, "run_times": ["relaxations with the learned potential PET-MAD and D3(BJ) (144 atoms): 27 s on 8 vCPUs (AMD EPYC).", "r²SCAN+rVV10 relaxation in our DFT code, with the learned potential PET-MAD choosing the steps, 5 runs (144 to 149 atoms): 70 to 846 s each on 16 vCPUs (AMD EPYC, Intel Xeon).", "r²SCAN+rVV10 single point in our DFT code, with a search for lower electronic states, 5 runs (144 to 147 atoms): 153 to 1,024 s each on 16 vCPUs (AMD EPYC, Intel Xeon).", "search for the step's paths with the learned potential PET-MAD and D3(BJ) (147 atoms): 1,259 s on 16 vCPUs (AMD EPYC).", "r²SCAN+rVV10 relaxation of a molecule in our DFT code, with the learned potential PET-MAD choosing the steps (3 atoms): 16 s on 8 vCPUs (AMD EPYC).", "r²SCAN+rVV10 single point of a molecule in our DFT code, with a search for lower electronic states (3 atoms): 55 s on 8 vCPUs (AMD EPYC).", "r²SCAN+rVV10 search for saddles and their ends in our DFT code, with the learned potential PET-MAD choosing the steps (147 atoms): 3,053 s on 16 vCPUs (Intel Xeon).", "rev-vdW-DF2 single point of a molecule in our DFT code, with a search for lower electronic states (3 atoms): 14 s on 8 vCPUs (AMD EPYC).", "RPBE single point of a molecule in our DFT code, with a search for lower electronic states (3 atoms): 8 s on 8 vCPUs (AMD EPYC).", "HSE06-D3(BJ) single point of a molecule in our DFT code, with a search for lower electronic states (3 atoms): 20 s on 8 vCPUs (AMD EPYC).", "rev-vdW-DF2 single point in our DFT code, with a search for lower electronic states, 2 runs (144 to 147 atoms): 159 to 525 s each on 16 vCPUs (AMD EPYC, AMD EPYC 9755).", "RPBE single point in our DFT code, with a search for lower electronic states, 2 runs (144 to 147 atoms): 130 to 186 s each on 16 vCPUs (AMD EPYC).", "HSE06-D3(BJ) single point in our DFT code, with a search for lower electronic states (144 atoms): 44 s on one H200.", "a run of our DFT code that needed more memory (147 atoms): 614 s on 16 vCPUs (AMD EPYC).", "HSE06-D3(BJ) single point in our DFT code, with a search for lower electronic states (147 atoms): 2,098 s on 32 vCPUs (AMD EPYC 9755).", "r²SCAN+rVV10 force constants by finite differences in our DFT code, 2 runs (144 to 147 atoms): 954 to 1,748 s each on 16 vCPUs (AMD EPYC).", "r²SCAN+rVV10 force constants by finite differences in our DFT code (3 atoms): 43 s on 8 vCPUs (AMD EPYC)."]}